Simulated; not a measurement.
{"film": "amorphous In–Ga–Zn oxide (In:Ga:Zn = 2:1:3)", "defect": "one H in an oxygen vacancy", "method": "Plane-wave PAW DFT in VASP 6.6.1, with the potentials In_d, Ga_d_GW, Zn, O and H, at 450 eV, in a periodic amorphous cell of about 72 metal atoms, made self-consistent at the one k-point (¼, ¼, ¼). Each run begins with a rough one in PBEsol, which in a charged cell gives a BRMIX warning, as it starts from neutral atoms. Every run is a single point at a structure that r²SCAN relaxed in our DFT code, in a cell that a learned potential had quenched. A defect's structure is a minimum from a search about one site. It needn't be the lowest there, nor its charge the stable one. The cell has one defect for about 100 O, and a uniform background cancels any charge. Its O are matched to the perfect film's by the least movement, which also names any vacant site, and a distance from the defect is from the nearest of that site and its H. r²SCAN and LAK are meta-GGAs, and HSE06 is a screened hybrid. A quadrupole coupling, as NMR sees it, is C_Q = eQV_zz/h, where V_zz is the largest principal value in size of the electric field gradient at the nucleus, with the atoms at rest and no spin. η is that tensor's asymmetry, from 0 to 1, and near 1 the sign of C_Q means little. Q is 2.85783 for ²H, −25.58 for ¹⁷O, 772 for ¹¹⁵In, 107 for ⁷¹Ga and 122 for ⁶⁷Zn, in mb (Pyykkö, Mol. Phys. 116, 1328, 2018), the last good to 8%. The cores are frozen, so their polarisation is left out. The atoms described are any H, any hydroxyl's O, the nearest metal to any H on metal and, where electrons are trapped, the nearby metal or pair of metals whose spheres gain most s electrons in r²SCAN. Beside an H, those must also match the metals that hold the electrons in our DFT code. If that leaves no O or no metal, the most changed one is added, which is that within 4 Å whose 1s level the defect moves most, up or down. In, Ga and Zn count as bonded to O within 2.65, 2.35 and 2.5 Å, and to H within 2.45, 2.2 and 2.25, and H to O within 1.3.", "film's_making": "The film is modelled by 7 cubic, periodic and stoichiometric cells of 162 atoms, with no surface and no hydrogen of their own. A learned potential cooled each from a melt, at 10 K/ps from 1,900 to 700 K, at no pressure. 3 more of this film's cells were dropped for beginning to crystallise. r²SCAN relaxed the cells to zero pressure, though a cube keeps a shear stress of about 1 GPa, and aged them: it put a vacancy (neutral, and +2) or a proton at each O, or a hydride beside each metal atom, relaxed, undid that and relaxed again, and kept any form that was over 0.04 eV lower with no O–O or metal–metal bond. A wider search can still find lower ones. A sputtered or ALD film isn't made so, and its structure may differ.", "known_errors": "Against PySCF's r²SCAN with all electrons in 11 small molecules, the gradients at In, Ga and Zn were on average 10 to 12% too small with the usual potentials, and 2 to 4% with semicore ones, which free the next s and p shells. With either they were about 4% too small at O, and 3% too large at H. In four cells of amorphous InGaZnO₄, semicore potentials raised In's by 10%, Ga's by 9% and Zn's by 4%. No value here is corrected for that. In five defects' cells with the usual potentials, a cutoff of 600 eV or four k-points moved an element's in r²SCAN by under 1% on average. No larger cell was tried, and no second code has repeated a film.", "lab_check": "Against seven measured couplings of Zn, Ga and O in crystalline oxides and hydroxides, r²SCAN's median miss was 20%, which misses our bar of 15%, LAK's 20% and HSE06's 18%. r²SCAN's were 20 to 26% too small at three Ga, 43% at the one Zn, and up to 17% too large at three O. With semicore potentials, which we tried afterwards, its median miss was 18%. We found none at In or H, or in a film.", "series": "Quadrupole couplings: single H atoms in oxygen vacancies in amorphous In–Ga–Zn oxide (In:Ga:Zn = 2:1:3)", "cell": {"name": "cell 7, site 161", "atoms_with_no_defect": "In24 Ga12 Zn36 O90", "side_Å": 12.76, "film's_density_g/cm³": 6.06}, "charge": "+1", "hydrogen_is": "H on metal", "metals_about_the_vacant_site_in_the_perfect_film": "In2Zn2", "atoms_within_4_Å_of_the_defect_or_described_below,_by_their_numbers_in_this_cell,_xyz_in_Å": "the vacant site: -0.22 0.14 -0.22; H 161: 0.00 0.00 0.00; Zn 56: 0.35 -1.14 1.25; In 9: -0.60 2.33 0.14; In 11: 0.49 0.47 -2.37; O 150: -2.43 1.74 -0.85; O 117: 2.26 -0.39 1.62; O 93: -0.72 1.74 2.09; Zn 61: 2.46 1.37 0.72; O 121: 1.22 -1.47 -2.27; O 96: 0.04 2.57 -1.93; Zn 63: -3.19 -0.08 -0.44; O 100: 0.57 -2.96 0.41; O 94: -1.42 -0.26 -3.00; O 120: -2.74 -0.31 1.49; O 138: 2.41 1.38 -1.31; O 133: 1.36 3.06 0.61; O 75: -2.78 -2.05 -0.77; O 140: 0.01 -1.58 3.19; Zn 57: 1.99 -2.76 -1.04; Zn 60: -1.35 -3.35 0.01; Ga 24: -2.45 1.25 2.48; Zn 44: -2.00 -2.06 -2.59", "nuclei": [{"nucleus": "²H of atom 161", "is": "an H on metal", "neighbours_(and_how_many_O_each_metal_has)": "Zn at 1.73 Å (3 O), In at 2.41 Å (5 O); nearest O at 2.80 and 2.81 Å", "C_Q_MHz": {"r²SCAN": 0.04, "LAK": 0.041, "HSE06": 0.042}, "η": {"r²SCAN": 0.2, "LAK": 0.2, "HSE06": 0.19}}, {"nucleus": "¹⁷O of atom 96", "is": "the most changed O within 4 Å", "neighbours_(and_how_many_O_each_metal_has)": "In at 2.15 Å (6 O), In at 2.15 Å (6 O), In at 2.18 Å (5 O), In at 2.19 Å (5 O)", "from_the_defect_Å": 2.98, "in_the_perfect_film": "In at 2.12 Å (6 O), In at 2.13 Å (6 O), In at 2.21 Å (6 O), In at 2.26 Å (6 O)", "moved_from_there_Å": 0.08, "in_the_perfect_film_in_r²SCAN": {"C_Q_MHz": 2.01, "η": 0.44}, "C_Q_MHz": {"r²SCAN": 1.93, "LAK": 1.79, "HSE06": 2.03}, "η": {"r²SCAN": 0.8, "LAK": 0.88, "HSE06": 0.71}}, {"nucleus": "⁶⁷Zn of atom 56", "is": "the nearest metal to an H on metal", "neighbours": "O at 2.01, 2.01 and 2.08 Å; H at 1.73 Å; nearest metal Zn at 3.05 Å", "from_the_defect_Å": 1.73, "in_the_perfect_film": "O at 1.98, 2.03, 2.04 and 2.09 Å; nearest metal Zn at 3.07 Å", "moved_from_there_Å": 0.07, "in_the_perfect_film_in_r²SCAN": {"C_Q_MHz": -17.6, "η": 0.74}, "C_Q_MHz": {"r²SCAN": 15.7, "LAK": 16.2, "HSE06": 16.4}, "η": {"r²SCAN": 0.85, "LAK": 0.84, "HSE06": 0.85}}], "other_atoms_within_4_Å": {"columns": "the atom (and its neighbours), its distance from the defect in Å, C_Q in MHz in the perfect film in r²SCAN, the same here in r²SCAN, LAK and HSE06, and η here in r²SCAN", "rows": ["In 9 (5 O and 1 H, was 6 O) 2.25 -158 261 261 274 0.79", "In 11 (5 O, was 6 O) 2.29 170 -148 -147 -155 0.85", "O 150 (In3Zn) 2.79 -1.86 2.05 1.90 2.16 0.37", "O 117 (InGaZn2) 2.80 2.72 2.65 2.54 2.75 0.40", "O 93 (In2Ga) 2.81 3.95 3.79 3.52 3.99 0.24", "Zn 61 (4 O) 2.91 18.8 18.6 19.0 18.9 0.37", "O 121 (InGaZn) 2.97 4.83 5.18 4.81 5.42 0.45", "Zn 63 (4 O, was 5 O) 2.99 -16.1 -16.4 -16.8 -17.2 0.52", "O 100 (Zn4) 3.04 -2.52 -2.88 -2.78 -2.94 0.38", "O 94 (InZn2, was InZn3) 3.05 3.74 5.05 4.76 5.24 0.58", "O 120 (Ga2Zn) 3.07 5.49 5.24 4.84 5.44 0.75", "O 138 (In2GaZn) 3.07 -2.85 -2.85 -2.72 -2.94 0.67", "O 133 (In3Zn) 3.41 2.13 2.17 2.04 2.28 0.77", "O 75 (Zn4) 3.41 2.05 2.41 2.43 2.41 0.52", "O 140 (In3Zn) 3.56 3.63 3.53 3.32 3.73 0.65", "Zn 57 (4 O) 3.56 -25.5 -25.4 -25.6 -26.4 0.53", "Zn 60 (4 O) 3.61 13.7 13.8 14.0 14.1 0.88", "Ga 24 (4 O) 3.67 -6.4 -8.8 -8.8 -9.2 0.46", "Zn 44 (4 O) 3.69 24.2 28.8 29.3 29.2 0.13"]}, "run_times": ["r²SCAN ground state, with core levels and field gradients, in VASP, 2 runs (162 atoms): 465 to 990 s each on 16 vCPUs (Intel Xeon).", "LAK ground state, with core levels and field gradients, in VASP (162 atoms): 665 s on 16 vCPUs (AMD EPYC).", "HSE06 ground state, with core levels and field gradients, in VASP (162 atoms): 2,839 s on 16 vCPUs (Intel Xeon)."]}